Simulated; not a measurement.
{"formula": "C10H10Cl6N2O2U", "space_group": "P-1", "property": "effective masses", "method": {"name": "r²SCAN+rVV10 without spin–orbit coupling or phonons, as the bare bands' conductivity masses, averaged over each edge's carriers at 300 K", "program": "The DFT code and BoltzTraP2 26.3.1"}, "notes": ["A carrier's mass is the harmonic mean over directions.", "The distance to the next band is the least at one k-point, among the states within 0.1 eV of the edge.", "A density-of-states mass gives the effective density of states at 300 K, and can lie under the conductivity mass where a band isn't parabolic.", "Values are capped at 50 mₑ. A heavier mass is only rough, and the interpolation's noise can make it far too light.", "In reality an actinide's 5f bands are much changed by spin–orbit coupling and by correlation, which are left out, so the figures for any edge that is made of them are only a rough guide.", "Coordinates of k are in the reciprocal axes of the conventional cell.", "The remaining notes are on the crystal's structure and ground state.", "In a crystal of molecules, the gap in r²SCAN+rVV10 was typically 35 to 45% narrower than by G₀W₀ in our tests.", "With spin–orbit coupling a gap in r²SCAN+rVV10 is usually too narrow, so it needn't be nearer the real one than the gap without."], "values": {"electron_mass_mₑ": "over 50", "electron_masses_by_direction_mₑ": {"at 13° from [1−10]": "over 50", "at 6° from [110]": "over 50", "normal to the ab plane": "over 50"}, "electron_density_of_states_mass_mₑ": 28, "effective_density_of_conduction_states_at_300_K_per_cm3": 3.8e+21, "conduction_bottom_at": "zone-boundary point k = (0.5, 0.5, 0)", "distance_to_the_next_conduction_band_eV": 0.15, "hole_mass_mₑ": 8.9, "hole_masses_by_direction_mₑ": {"at 5° from a": 4.1, "at 18° from [01−1]": 19, "at 22° from the normal to the ac plane": 24}, "hole_density_of_states_mass_mₑ": 8.8, "effective_density_of_valence_states_at_300_K_per_cm3": 6.6e+20, "valence_top_at": "near k = (0.06, −0.24, 0.33)", "distance_to_the_next_valence_band_eV": 0.14}, "structure": {"cell": {"a": 6.899, "b": 7.82, "c": 8.879, "alpha": 89.22, "beta": 73.73, "gamma": 73.05}, "sites": [["N", "2i", 0.4635, 0.7564, 0.2144], ["H", "2i", 0.1218, 0.7462, 0.5615], ["H", "2i", 0.2638, 0.9602, 0.3798], ["H", "2i", 0.3332, 0.4519, 0.9464], ["H", "2i", 0.4594, 0.6842, 0.7808], ["H", "2i", 0.4828, 0.1534, 0.8573], ["U", "1a", 0, 0, 0], ["C", "2i", 0.2385, 0.6985, 0.449], ["C", "2i", 0.3149, 0.8171, 0.3516], ["C", "2i", 0.3202, 0.5168, 0.4002], ["C", "2i", 0.4548, 0.4179, 0.8346], ["C", "2i", 0.4748, 0.4568, 0.257], ["O", "2i", 0.1745, 0.7885, 0.0201], ["Cl", "2i", 0.2245, 0.1666, 0.1167], ["Cl", "2i", 0.2475, 0.0054, 0.7124], ["Cl", "2i", 0.2383, 0.3627, 0.52]], "relaxed_in": "r²SCAN+rVV10", "starting_structure": "a measured one from the Crystallography Open Database"}, "ground_state": {"method": "r²SCAN+rVV10", "program": "dft", "energy_above_hull_meV_per_atom": 196, "magnetic_order": "none"}, "notes_on_the_results": {"notes": ["The conduction band comes within 0.02 eV of its bottom at a point near k = (0.06, −0.24, 0.33) too.", "Electrons, whose edge lies at the zone-boundary point k = (0.5, 0.5, 0): 1200 mₑ at 13° from [1−10], 4500 at 6° from [110] and 14000 normal to the ab plane, with a harmonic mean of 2700. Their band comes within 0.02 eV of that edge at a point near k = (0.06, −0.24, 0.33), where the gap counts as direct. Their density-of-states mass, with all bands and valleys, is 28.3 mₑ. At the edge's own wavevector, the next band lies 0.17 eV higher. Among the states within 0.1 eV of the edge, that vertical distance falls to about 0.15 eV."], "on_the_method": {"known_error": "We have no test on crystals of molecules or on bands as narrow as its electrons' and holes', whose masses depend strongly on the functional, and whose real carriers often hop as small polarons."}}, "run_times": {"this_property": ["r²SCAN+rVV10 single point with band energies, 5 runs (31 atoms, 24 k-points): from 16 s (bands at 71 k-points) to 45 s (bands at 320 k-points) on 16 vCPUs (Intel Xeon), summing to 2.4 min.", "BoltzTraP2, band interpolation and Boltzmann transport (31 atoms, 8 bands, 320 irreducible k-points): 4 s on 4 vCPUs (Intel Xeon).", "Together these used 39 vCPU-minutes."]}}